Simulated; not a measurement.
{"material": "amorphous Si₈₂B₁₈ oxynitride with 25% N", "nominal_atomic_percent": {"B": 6.67, "N": 15.73, "O": 47.2, "Si": 30.4}, "how_its_cells_were_made": "The learned potential PET-MAD-S 1.6 cooled 6 melts of about 98 atoms (starting temperature 4000 to 4400 K) at 110 to 120 K/ps, with its pressure corrected to DFT's, to 45% of their starting temperature, and then to 300 K in a few ps. VASP, in r²SCAN+rVV10 without spin, then relaxed each glass's atoms and volume at 0 K. Springs kept the hot anions from pairing. So fast a quench leaves more disorder than a real glass has, and the composition may really crystallise or unmix.", "cell": "Number 3 of 6. One cell's values scatter about the glass's.", "atoms_in_the_cell": {"B": 7, "N": 15, "O": 46, "Si": 29}, "structure": {"method": "A learned potential's quench, last relaxed in r²SCAN+rVV10 by our DFT code.", "cubic_cell_side_angstrom": 10.453, "positions_angstrom": {"B": [[5.98, 0.41, 8.1], [4.97, 9.02, 4.35], [4.48, 8.91, 8.1], [7.06, 10.43, 3.85], [3.51, 2.26, 4.74], [9.89, 10.0, 5.69], [3.22, 1.5, 2.51]], "N": [[3.96, 2.38, 3.33], [10.33, 3.53, 0.72], [6.55, 1.34, 4.1], [1.54, 7.71, 9.17], [5.97, 1.57, 8.98], [0.37, 10.25, 4.62], [3.73, 0.55, 1.47], [6.26, 9.25, 3.7], [2.04, 0.84, 3.01], [0.97, 3.16, 8.18], [2.6, 8.32, 2.29], [7.46, 3.4, 10.21], [4.41, 7.47, 7.77], [6.02, 4.1, 3.6], [2.13, 2.28, 5.34]], "O": [[3.92, 9.82, 4.03], [5.23, 8.22, 1.49], [1.67, 10.18, 10.45], [3.42, 6.7, 0.3], [0.31, 10.21, 8.3], [2.21, 4.83, 6.18], [8.07, 5.16, 5.06], [8.46, 3.82, 2.19], [5.55, 9.62, 8.5], [3.19, 9.42, 7.95], [6.08, 2.03, 1.49], [1.74, 5.0, 9.81], [4.28, 6.12, 2.73], [9.05, 4.62, 8.13], [10.29, 8.17, 3.07], [9.85, 10.43, 1.84], [6.26, 0.57, 6.76], [0.98, 6.55, 1.33], [7.78, 8.76, 1.46], [9.76, 8.96, 10.26], [4.76, 7.98, 5.18], [8.77, 5.68, 0.02], [10.36, 5.99, 5.82], [3.61, 3.17, 7.62], [6.72, 3.2, 6.12], [9.06, 1.98, 8.34], [5.95, 5.21, 1.02], [6.83, 6.68, 2.92], [1.72, 6.5, 4.01], [4.78, 3.76, 9.73], [1.96, 7.45, 6.44], [6.89, 7.9, 6.64], [9.4, 8.76, 6.08], [6.69, 5.61, 8.92], [9.83, 3.41, 6.01], [8.77, 7.21, 8.23], [2.12, 2.44, 0.31], [4.5, 2.05, 5.64], [7.95, 0.61, 0.16], [3.5, 1.2, 9.19], [10.34, 4.63, 3.64], [8.19, 9.79, 8.12], [5.65, 5.63, 5.93], [8.4, 10.17, 3.82], [9.46, 0.68, 6.3], [10.36, 2.17, 3.42]], "Si": [[1.06, 1.37, 4.28], [3.02, 9.92, 2.67], [1.22, 7.37, 2.74], [6.59, 4.53, 5.19], [1.17, 3.49, 9.98], [3.89, 7.33, 1.7], [9.8, 3.28, 7.64], [10.03, 3.46, 2.51], [1.5, 6.17, 5.58], [9.35, 0.46, 7.89], [6.59, 8.21, 2.4], [0.74, 9.23, 9.54], [6.08, 1.76, 5.69], [8.73, 4.14, 0.6], [6.16, 4.53, 10.04], [1.84, 6.5, 10.39], [8.29, 8.39, 7.24], [8.32, 5.83, 8.91], [2.67, 7.85, 7.81], [4.45, 2.45, 8.81], [5.71, 2.44, 3.03], [2.75, 0.92, 0.13], [9.62, 4.76, 5.1], [5.45, 7.17, 6.42], [8.79, 9.82, 0.78], [5.78, 5.47, 2.59], [6.85, 1.82, 0.02], [9.87, 9.73, 3.3], [2.17, 3.31, 6.85]]}}, "density": {"method": "The volume that VASP's r²SCAN+rVV10 gave after the learned potential's quench.", "known_error": "It was 4% from the measured density (root mean square) in 45 oxide glasses and dense films.", "g_per_cm3": 2.67}, "thermal_conductivity": {"method": "Calculated by the harmonic theory of Allen and Feldman, in r²SCAN+rVV10 without spin, by our plane-wave PAW DFT code. That relaxed the cell's atoms again at its volume, to 0.003 eV/Å, and found its force constants by perturbation theory, at 500 eV and Γ. They were interpolated to 4×4×4 wavevectors, with the long-ranged forces of the Born charges. A mode's diffusivity sums its couplings to the others by the heat flux, and we gave that sum's delta function a Gaussian's standard deviation of 1.8 meV, which is four spacings of the lower half of the modes. The modes have Bose–Einstein statistics, and the structure is frozen at every temperature. Anharmonicity, the long free paths of sound waves, any electrons' heat and a film's interfaces are left out.", "known_error": "It usually reads low, and it failed its check on films. For about 55 bulk oxide glasses at room temperature, it gave a median 0.8 of the measured value, and 0.65 to 1.1 for eight in ten. About a quarter of those were measured as diffusivities, which we multiplied by our own heat capacities. For 19 oxide and nitride films the median was 0.8 too, but that range was 0.5 to 1.6, and it predicted the changes between one laboratory's films no better than assuming none. In–Zn and In–Ga–Zn oxides read 0.45 to 0.75, and no oxide of Hf or Zr could be checked. Other temperatures are nearly unchecked, and the cold values can be much lower still, as Si₃N₄'s was at 100 K.", "at_300_k_w_per_m_k": 1.06, "along_x_y_and_z_at_300_k_w_per_m_k": [0.997, 1.15, 1.02], "by_temperature_w_per_m_k": {"100 K": 0.457, "150 K": 0.678, "200 K": 0.841, "250 K": 0.963, "300 K": 1.06, "400 K": 1.19, "500 K": 1.27, "600 K": 1.32}}, "dielectric_response": {"method": "Perturbation theory in r²SCAN+rVV10 by our DFT code, on a shifted 2×2×2 mesh, with the ions' part from the harmonic modes at Γ. One soft mode can dominate that part in a cell.", "known_error": "These weren't themselves checked against measurements. In 356 oxide cells both constants were a median 2% above those of a method in VASP, whose static constant erred by about 25% against measured oxides. That one was 1.6 to 1.8 times too high for five of nine films with much La or Zr, and only 0.4 to 0.6 of the four highest measured constants, those of Nb₂O₅, SrTa₂O₆, LaLuO₃ and a bismuth borate.", "electronic_dielectric_constant": 2.76, "static_dielectric_constant": 5.24, "mean_born_charges_e": {"B": 2.08, "N": -2.01, "O": -1.74, "Si": 3.3}}, "run_times": ["r²SCAN+rVV10 relaxation, perturbation theory with a field and Allen–Feldman sums in our DFT code (97 atoms): 260 s on 16 vCPUs (AMD EPYC)."]}